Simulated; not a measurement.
{"formula": "HfFe6Ge6", "space_group": "P6/mmm", "property": "magnetic ground state among collinear orders", "method": {"name": "r²SCAN", "program": "dft", "known_error": "On metals of V to Ni other than oxides and halides in our tests, it told rightly whether a magnet has a net moment or is an antiferromagnet in 82 of 96, made strong magnets' net moments 14% too large on average, and gave moments to 13 of 22 that have no magnetic order. Its competing phases and elements may have used one too. Put on one zero, their energies agreed within 0.13 meV per atom in nine of ten, but about one magnetic run in fifty ended in another state."}, "notes": ["The moments are spins alone, and a site's is that within a sphere whose radius is about 0.4 of its atom's shortest bond.", "The values with spin–orbit coupling rest on a further run, with no atom moved and the spins started along c. All the others leave it out.", "r²SCAN can give a metal moments that are too large, or that the real one lacks, and can choose the wrong order."], "caution": "Some of these results are doubtful; see the notes after them.", "values": {"magnetic_order": "antiferromagnetic", "kind_of_order_is_decided_in_this_method": true, "net_moment_μB_per_formula_unit": 0.0, "site_moments_μB": {"Fe": [2.52, -2.52]}, "with_spin_orbit": {"sizes_of_spin_moments_μB": {"Fe": 2.52}}, "without_it_on_the_same_k_points": {"sizes_of_spin_moments_μB": {"Fe": 2.52}}, "list_of_orders": [{"order": "the ground state's order (spins opposed in none of the Fe–Fe pairs at 2.53 Å, all at 4.07 Å and all at 4.10 Å)", "energy_meV_per_magnetic_atom": -29}, {"order": "spins opposed in none of the Fe–Fe pairs at 2.53 Å, none at 4.07 Å and all at 4.10 Å", "energy_meV_per_magnetic_atom": -14.8}, {"order": "spins opposed in none of the Fe–Fe pairs at 2.53 Å, all at 4.07 Å and none at 4.10 Å", "energy_meV_per_magnetic_atom": -1.6}, {"order": "parallel spins", "energy_meV_per_magnetic_atom": 0}]}, "structure": {"cell": {"a": 5.058, "c": 8.106}, "sites": [["Hf", "1a", 0, 0, 0], ["Fe", "6i", 0.5, 0, 0.2499], ["Ge", "2c", "1/3", "2/3", 0], ["Ge", "2d", "1/3", "2/3", 0.5], ["Ge", "2e", 0, 0, 0.3379]], "relaxed_in": "r²SCAN", "starting_structure": "a measured one from the Crystallography Open Database"}, "measured": ["The measured ordered moment of its Fe atoms is 1.9 μB, at a low temperature, by neutron diffraction, on a powder (quoted by Mazet et al., European Physical Journal B, 2003). The order that was measured isn't listed here, so this moment says nothing for or against the calculated order.", "An ordered moment that is measured by neutrons includes the orbital part, and in an antiferromagnet is lowered by zero-point fluctuations of the spins, while a calculated one is the spin within a sphere."], "ground_state": {"method": "r²SCAN", "program": "dft", "energy_above_hull_meV_per_atom": 0}, "notes_on_the_results": {"notes": ["By their coarse meshes of k-points, the list's energies can be several meV off.", "Spins are parallel out to 2.53 Å, and opposed in all of the Fe–Fe pairs at 4.05 Å and in none at 4.38 Å. The spins form alternating (001) layers, 4.1 Å apart.", "This is the lowest state found from 14 collinear starts. The list's distances and energies, per Fe, are from rougher runs with fewer k-points, on the structure relaxed from parallel spins. With the two compared states relaxed and with the full k-points, this state lies 34 meV per Fe below parallel spins. The list leaves out further states, from +108 up."]}}